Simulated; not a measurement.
{"formula": "FeNi2Pt", "space_group": "I-4m2", "property": "magnetic ground state among collinear orders", "method": {"name": "r²SCAN", "program": "dft", "known_error": "On metals of V to Ni other than oxides and halides in our tests, it told rightly whether a magnet has a net moment or is an antiferromagnet in 82 of 96, made strong magnets' net moments 14% too large on average, and gave moments to 13 of 22 that have no magnetic order. Its competing phases and elements may have used any of our builds. Put on one zero, their energies agreed within 0.13 meV per atom in nine of ten, but about one magnetic run in fifty ended in another state."}, "notes": ["The moments are spins alone, and a site's is that within a sphere whose radius is about 0.4 of its atom's shortest bond.", "A label such as Ni1 counts that element's sites, in the structure's order.", "The values with spin–orbit coupling rest on a further run, with no atom moved and the spins started along c. All the others leave it out.", "Moments that are too large can reverse the polarisation's sign, as they do in iron.", "r²SCAN puts the magnetic metals Cr, Fe and Co too low in energy beside many of their compounds, so one that has been made can seem unstable, most of all where that element is among its competing phases.", "In our tests r²SCAN made most magnetic metals' net moments too large, a few by over half. A weak moment can be several times too large, and even a large one may not be real."], "caution": "Some of these results are doubtful; see the notes after them.", "values": {"magnetic_order": "ferromagnetic", "kind_of_order_is_decided_in_this_method": true, "net_moment_μB_per_formula_unit": 5.0, "magnetisation_T": 1.19, "site_moments_μB": {"Fe": 3.27, "Ni1": 0.82, "Ni2": 0.8, "Pt": 0.38}, "spin_polarisation_at_fermi_level_percent": -69, "with_spin_orbit": {"sizes_of_spin_moments_μB": {"Fe": 3.26, "Ni": 0.8, "Pt": 0.38}, "net_spin_moment_μB_per_formula_unit": 4.97}, "without_it_on_the_same_k_points": {"sizes_of_spin_moments_μB": {"Fe": 3.27, "Ni": 0.81, "Pt": 0.38}, "net_spin_moment_μB_per_formula_unit": 5.0}, "list_of_orders": [{"order": "parallel spins", "energy_meV_per_magnetic_atom": 0}, {"order": "spins opposed in none of the Fe–Fe pairs at 3.67 Å and half at 4.47 Å", "energy_meV_per_magnetic_atom": 35}, {"order": "spins opposed in none of the Fe–Fe pairs at 3.67 Å and all at 4.47 Å", "energy_meV_per_magnetic_atom": 72}, {"order": "spins opposed in half of the Fe–Fe pairs at 3.67 Å and 1/4 at 4.47 Å", "energy_meV_per_magnetic_atom": 76}, {"order": "spins opposed in all of the Fe–Fe pairs at 3.67 Å and half at 4.47 Å", "energy_meV_per_magnetic_atom": 120}]}, "structure": {"cell": {"a": 3.669, "c": 7.278}, "sites": [["Fe", "2a", 0, 0, 0], ["Ni", "2b", 0, 0, 0.5], ["Ni", "2c", 0, 0.5, 0.25], ["Pt", "2d", 0, 0.5, 0.75]], "relaxed_in": "r²SCAN", "starting_structure": "a calculated one from the Alexandria database"}, "ground_state": {"method": "r²SCAN", "program": "dft", "energy_above_hull_meV_per_atom": 32}, "notes_on_the_results": {"notes": ["By their coarse meshes of k-points, the list's energies can be several meV off.", "The polarisation is averaged over about 0.1 eV, and is negative since it favours the minority spin.", "The crystal lies 32 meV per atom above another structure of this formula, one from Alexandria in space group P4/mmm.", "This is the lowest state found from ten collinear starts. The list's distances and energies, per Fe or Ni atom, are from rougher runs with fewer k-points, on the structure relaxed from parallel spins. With the two compared states relaxed and with the full k-points, the best other state of short period (spins opposed in none of the pairs at 3.67 Å and all at 4.47 Å) lies 70 meV per Fe or Ni atom higher. An order that turns over less often, as with two layers up and two down, or unevenly, as with one spin in four, lies closer to parallel spins, at +33 meV per Fe or Ni atom with the full k-points, but isn't counted as the best other state. The list leaves out further states, from +99 up."]}}